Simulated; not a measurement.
{"formula": "Zn2SiSe4", "space_group": "I-42m", "property": "infrared spectrum", "method": {"name": "r²SCAN, from the harmonic vibrations at Γ and the Born charges", "program": "dft", "known_error": "In our tests of r²SCAN on 200 measured infrared and Raman lines of 41 crystals, half of the frequencies were within 1.6% and nine in ten within 7%, soft ones worst, but no intensity was compared with a measurement."}, "notes": ["By symmetry, the optical modes are 2A1 + 2B1, seen in Raman spectra alone; 3B2 + 5E, seen in both Raman and infrared spectra; and A2, seen in neither.", "Only a few kinds of bond are examined in naming a mode's motion, so it may also stretch others.", "The lines are at their harmonic, transverse frequencies. Stability away from Γ wasn't calculated. Intensities are areas, averaged over directions and for a mole of the formula as it's written. A relative one has the largest as 100, and is null where symmetry forbids the line. Brackets give the direction of the field that is absorbed. Only the main shares of the kinetic energy are given.", "The remaining notes are on the crystal's structure and ground state.", "The gap in r²SCAN is typically 20 to 30% too narrow, by our tests."], "values": {"infrared_active_lines": 8, "strongest_line_cm-1": 422, "its_intensity_km_per_mol": 587, "total_intensity_km_per_mol": 1652, "highest_polar_longitudinal_frequency_cm-1": 440, "lines": [{"frequency_cm-1": 76, "symmetry": "E (⊥ c)", "relative_intensity": 4, "raman_active": true, "kinetic_energy": "Se 70%, Zn 29%"}, {"frequency_cm-1": 87, "symmetry": "B1", "relative_intensity": null, "raman_active": true, "kinetic_energy": "Zn 75%, Se 25%"}, {"frequency_cm-1": 113, "symmetry": "E (⊥ c)", "relative_intensity": 5, "raman_active": true, "kinetic_energy": "Zn 48%, Se 43%"}, {"frequency_cm-1": 139, "symmetry": "A1", "relative_intensity": null, "raman_active": true, "kinetic_energy": "Se 100%"}, {"frequency_cm-1": 151, "symmetry": "B2 (∥ c)", "relative_intensity": 5, "raman_active": true, "kinetic_energy": "Se 87%"}, {"frequency_cm-1": 177, "symmetry": "A2", "relative_intensity": null, "raman_active": false, "kinetic_energy": "Se 100%"}, {"frequency_cm-1": 192, "symmetry": "E (⊥ c)", "relative_intensity": 17, "raman_active": true, "kinetic_energy": "Zn 60%, Se 39%"}, {"frequency_cm-1": 197, "symmetry": "B2 (∥ c)", "relative_intensity": 37, "raman_active": true, "kinetic_energy": "Zn 68%, Se 31%"}, {"frequency_cm-1": 215, "symmetry": "E (⊥ c)", "relative_intensity": 52, "raman_active": true, "kinetic_energy": "Se 65%, Zn 34%"}, {"frequency_cm-1": 224, "symmetry": "A1", "relative_intensity": null, "raman_active": true, "kinetic_energy": "Se 100%"}, {"frequency_cm-1": 228, "symmetry": "B1", "relative_intensity": null, "raman_active": true, "kinetic_energy": "Se 75%, Zn 25%"}, {"frequency_cm-1": 377, "symmetry": "B2 (∥ c)", "relative_intensity": 62, "raman_active": true, "kinetic_energy": "Si 84%", "motion": "stretches Si–Se"}, {"frequency_cm-1": 422, "symmetry": "E (⊥ c)", "relative_intensity": 100, "raman_active": true, "kinetic_energy": "Si 84%, Se 16%", "motion": "stretches Si–Se"}]}, "structure": {"cell": {"a": 5.719, "c": 10.269}, "sites": [["Zn", "4d", 0, 0.5, 0.25], ["Si", "2a", 0, 0, 0], ["Se", "8i", 0.2429, 0.2429, 0.1135]], "relaxed_in": "r²SCAN", "starting_structure": "a calculated one, made by putting other elements into a structure from the Materials Project or the Crystallography Open Database and relaxing it with the learned potential PET-OMat"}, "ground_state": {"method": "r²SCAN", "program": "dft", "energy_above_hull_meV_per_atom": 12, "magnetic_order": "none"}, "notes_on_the_results": {"notes": ["The Born charges, as means over directions and each element's atoms, are 2.11 for Zn, 2.68 for Si and −1.72 for Se. A line's dipole needn't follow from the mean Born charges, since their principal values run from −2.33 to −0.94 for Se."]}, "run_times": {"this_property": ["r²SCAN DFPT Γ-point phonons, permittivity and Born charges with their ground state (7 atoms, 5×5×5 k-mesh, further k-points of its own for the field's response): 15 s on 16 vCPUs (AMD EPYC)."]}}